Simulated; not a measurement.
{"material": "amorphous SiO₂/largely crystalline HfO₂ with an oxide layer of 50% Mg and 50% Po, at 10.9×10¹⁴ cations/cm²", "family": "thinner and thicker dipole layers between amorphous silica and largely crystalline hafnia", "design": {"dopant": "Mg", "codopant": "Po", "share": 50, "cations": 12}, "added_cations_1e14_per_cm2": {"Mg": 5.44, "Po": 5.44}, "method": "Learned potentials made this structure. NEP89 quenched the two films, and PET-MAD relaxed them, and then, with every mass set to 25 u, melted the middle of the stack at 5000 K, held it at 3200 K for 4.5 ps, cooled it to 1400 K in 9 ps and then to 100 K, and relaxed it. r²SCAN at 500 eV (PAW, Γ point, dipole correction) then relaxed it for up to 12 steps, towards 0.12 eV/Å. Atoms tagged 0 stayed where the potentials put them, and those tagged 2 moved as one body. The undoped stacks' and crystalline oxides' values were calculated beforehand in the DFT code, with the same PAW files. A threshold shift is the vacuum step of a blank, which is the same stack with a layer of HfO₂, less this stack's. The blank's layer has as many cations as this one. What HSE06 adds to the blank is taken from a blank with eight. No cell was tested for whether bonds still join the silica to the hafnia.", "check_against_measurements": "At this dose the method failed its check. With La, Al and Y, mean shifts from the blank were 0.37 V off, where predicting no shift gives 0.29, though the three came out in the measured order. From the stack with no layer, which wasn't the check's zero, they were 0.20 V off. The measured values were interpolated or scaled from other doses, and the other elements and quantities are unchecked at this one. Measured with Mg alone, in other stacks: −0.2 V (Ritzenthaler et al., ICICDT 2015) and −0.5 V (Sato et al., VLSI Symposium 2008), both at unknown doses. No measured shift was compared for Po.", "limits": "There is no silicon channel, gate metal or fixed charge, and the layer was put at the interface by hand. The potentials have no explicit long-range electrostatics. PET-MAD's energies favour large dipoles more than r²SCAN's do, so it probably exaggerates differences between layers. The slab's free faces can set its gap. The melt's height is fixed by an assumed volume for each oxide, which the added thickness mostly repeats.", "note": "This is one small glass. Its step scatters from glass to glass by 0.6 to 1.2 V, depending on the layer, so only the mean of many is a prediction. A state's shares are as the DFT code divides it among the atoms, and another division would give other shares.", "zero_of_the_shifts": "The blank only adds HfO₂ to HfO₂, which should shift nothing, yet its vacuum step lies 0.41 ± 0.05 V from that of the stack with no layer, for an unknown cause. So the zero of these shifts is unsure by about that much, and those from the blank were mostly more negative than the measured ones.", "threshold_shift_of_all_cells_V": {"mean": -0.661, "standard_error": 0.072, "cells": 127, "mean_from_the_stack_with_no_layer": -0.252}, "r2SCAN": {"vacuum_step_hafnia_less_silica_eV": -1.49, "slab_gap_eV": 2.492, "highest_filled_state_shares": {"O": 0.94, "Si": 0.05, "Hf": 0.0, "Mg": 0.01, "Po": 0.0}, "lowest_empty_state_shares": {"O": 0.48, "Si": 0.01, "Hf": 0.01, "Mg": 0.01, "Po": 0.49}, "threshold_shift_V": -0.304, "largest_force_left_eV_per_angstrom": 0.08, "dopants": {"Mg": {"effective_coordination_number": 4.13, "oxygen_bond_angstrom": 2.026, "share_of_its_oxygens_on_Si": 0.64, "share_of_its_oxygens_on_Hf": 0.23}, "Po": {"effective_coordination_number": 3.9, "oxygen_bond_angstrom": 2.093, "share_of_its_oxygens_on_Si": 0.48, "share_of_its_oxygens_on_Hf": 0.3}}, "Si_O_Si_bridges": 38, "oxygens_on_one_Si": 20, "O_O_bonds": 0}, "structure_from_the_learned_potentials": {"cell_angstrom": [10.5, 10.5, 31.0], "elements": "O O O O O O O O O O Si O O Si O Si O Si Si Si O O Si O Si Si O O O O O O O O O Si Si Si Si O O O O Si Si Si Si O O O O O O Si O Si Si Si O Si Si O O O Si O O O O O O O O O Hf O O Hf O O O O Hf Hf O Hf Hf O O O O O O O Hf Hf Hf O O O Hf O O O O Hf O O O O O Hf Hf O O O O Hf O O O Hf Hf O O Hf Hf O O O Hf O Hf O O Hf Hf O Hf O Hf O O O O O O Mg Mg Po Po Mg O Po O O O Mg O O O O Mg O Po O O O Po O O O Mg Po", "tags": "111111010110011001101100110001111110100000001100101011010100010101000000212212122222111121121111122112211112221212222211212122112222211111212211111111111111111111111111111111", "positions_angstrom": [[1.725, 5.511, 12.07], [8.498, 8.281, 13.144], [9.568, 9.879, 11.311], [1.256, 0.665, 10.555], [9.65, 5.554, 11.618], [3.267, 0.108, 17.708], [4.453, 9.65, 7.205], [10.457, 9.93, 13.849], [8.537, 1.467, 6.757], [8.1, 7.373, 10.501], [3.05, 4.767, 11.568], [7.376, 3.233, 5.444], [0.946, 4.693, 7.446], [3.056, 6.289, 16.567], [5.753, 10.434, 10.935], [6.876, 3.673, 9.367], [5.668, 2.308, 6.969], [5.459, 0.342, 12.5], [1.31, 2.309, 10.843], [7.638, 4.477, 6.485], [7.527, 4.698, 10.434], [6.952, 2.114, 9.887], [7.037, 1.801, 6.229], [3.736, 7.984, 9.264], [0.324, 6.212, 12.541], [10.442, 10.309, 10.004], [4.227, 7.091, 6.858], [0.634, 2.072, 7.037], [2.06, 8.692, 7.339], [2.268, 0.16, 15.262], [3.942, 0.033, 13.026], [3.712, 5.576, 10.363], [6.557, 9.884, 13.16], [0.175, 2.761, 11.824], [4.611, 5.06, 20.034], [10.15, 5.696, 7.469], [6.078, 6.712, 16.799], [1.544, 3.213, 7.775], [5.978, 0.838, 9.616], [6.539, 0.26, 5.852], [0.088, 8.867, 9.171], [5.784, 6.479, 8.834], [7.687, 3.846, 7.983], [4.573, 2.698, 8.094], [9.93, 9.037, 12.677], [4.695, 6.882, 10.027], [0.469, 8.68, 7.589], [9.09, 5.178, 6.344], [5.345, 7.433, 11.363], [5.279, 3.87, 9.009], [2.004, 7.284, 15.833], [10.352, 9.984, 6.813], [4.573, 6.84, 16.224], [2.099, 0.775, 16.806], [9.738, 0.863, 8.944], [1.846, 3.671, 15.927], [5.798, 6.813, 7.227], [8.672, 5.932, 10.34], [4.536, 1.378, 9.05], [9.944, 0.983, 7.343], [3.575, 8.362, 7.675], [7.022, 6.267, 15.472], [6.461, 5.6, 6.398], [4.19, 4.65, 12.785], [6.073, 9.755, 7.068], [3.037, 4.785, 15.896], [9.519, 5.755, 8.962], [6.605, 8.215, 6.916], [3.15, 3.108, 7.434], [6.627, 10.364, 8.484], [1.504, 2.949, 9.362], [10.481, 7.232, 7.072], [4.654, 1.307, 23.739], [9.825, 6.198, 17.978], [1.152, 8.028, 25.129], [1.149, 9.282, 23.546], [9.288, 8.27, 16.059], [6.401, 5.444, 24.028], [8.715, 2.895, 17.307], [1.154, 6.557, 23.741], [6.4, 4.069, 25.499], [8.148, 9.284, 23.546], [9.902, 5.445, 24.028], [4.654, 2.777, 25.13], [8.156, 2.267, 19.936], [1.058, 3.773, 21.4], [9.829, 1.091, 20.299], [9.92, 5.186, 21.918], [8.151, 6.56, 23.738], [8.636, 4.786, 19.778], [6.434, 0.917, 17.931], [1.155, 4.031, 23.549], [6.619, 8.23, 17.202], [6.412, 10.399, 21.857], [2.881, 6.392, 20.112], [1.138, 8.979, 21.429], [10.0, 4.089, 18.317], [2.904, 1.629, 25.556], [2.901, 4.07, 25.507], [4.995, 9.713, 15.634], [8.172, 3.7, 21.454], [9.897, 1.63, 25.556], [2.904, 6.88, 25.556], [6.547, 5.153, 21.773], [9.915, 2.554, 21.794], [6.265, 6.346, 20.095], [6.405, 7.838, 21.622], [6.401, 9.32, 25.504], [8.152, 1.312, 23.73], [4.652, 6.559, 23.737], [3.04, 10.418, 21.763], [9.899, 0.194, 24.029], [4.606, 3.684, 21.42], [6.4, 6.878, 25.555], [9.902, 6.88, 25.554], [4.658, 9.283, 23.544], [4.649, 4.032, 23.548], [2.901, 0.194, 24.028], [2.929, 7.895, 21.636], [8.297, 0.255, 15.645], [1.151, 1.307, 23.746], [4.684, 8.924, 21.414], [4.653, 8.028, 25.128], [9.839, 10.39, 21.955], [2.902, 9.321, 25.497], [8.152, 2.778, 25.125], [6.504, 1.138, 20.19], [6.399, 2.62, 21.678], [8.152, 4.036, 23.543], [6.406, 1.627, 25.553], [8.151, 8.029, 25.13], [9.9, 4.072, 25.5], [6.404, 0.192, 24.028], [2.788, 5.142, 21.86], [4.789, 2.274, 19.864], [9.951, 6.454, 20.222], [8.13, 8.953, 21.432], [4.659, 7.554, 19.823], [1.152, 2.78, 25.133], [4.831, 10.191, 19.759], [2.903, 5.442, 24.033], [9.897, 9.322, 25.501], [1.135, 7.585, 19.932], [1.008, 5.049, 19.824], [2.424, 2.388, 16.758], [0.465, 7.811, 12.338], [5.576, 1.964, 12.664], [10.282, 10.054, 15.721], [8.489, 7.651, 17.839], [3.054, 1.017, 19.896], [3.418, 9.168, 14.558], [10.348, 3.652, 13.496], [0.984, 10.395, 20.021], [7.265, 1.926, 16.381], [0.562, 4.383, 16.602], [9.866, 7.894, 21.696], [6.455, 5.85, 18.079], [6.983, 8.449, 11.558], [2.856, 6.207, 18.132], [5.625, 3.674, 14.858], [2.77, 3.08, 11.504], [0.58, 0.493, 17.162], [0.121, 6.48, 15.947], [0.438, 2.659, 19.469], [6.979, 4.84, 13.874], [8.212, 10.26, 19.903], [1.574, 3.212, 14.406], [2.765, 2.649, 21.402], [7.526, 8.88, 14.947], [8.434, 3.585, 14.319], [10.476, 5.717, 14.041], [8.144, 7.483, 19.801], [5.127, 9.847, 17.665], [3.956, 2.846, 13.716]]}, "structure_after_r2SCAN": {"cell_angstrom": [10.5, 10.5, 31.0], "elements": "O O O O O O O O O O Si O O Si O Si O Si Si Si O O Si O Si Si O O O O O O O O O Si Si Si Si O O O O Si Si Si Si O O O O O O Si O Si Si Si O Si Si O O O Si O O O O O O O O O Hf O O Hf O O O O Hf Hf O Hf Hf O O O O O O O Hf Hf Hf O O O Hf O O O O Hf O O O O O Hf Hf O O O O Hf O O O Hf Hf O O Hf Hf O O O Hf O Hf O O Hf Hf O Hf O Hf O O O O O O Mg Mg Po Po Mg O Po O O O Mg O O O O Mg O Po O O O Po O O O Mg Po", "tags": "111111010110011001101100110001111110100000001100101011010100010101000000212212122222111121121111122112211112221212222211212122112222211111212211111111111111111111111111111111", "positions_angstrom": [[1.687, 5.459, 11.992], [8.43, 8.151, 13.013], [9.538, 9.837, 11.277], [1.248, 0.632, 10.556], [9.569, 5.552, 11.598], [3.237, -0.201, 17.529], [4.453, 9.65, 7.205], [10.32, 9.821, 13.818], [8.537, 1.467, 6.757], [8.054, 7.385, 10.404], [3.016, 4.721, 11.501], [7.376, 3.233, 5.444], [0.946, 4.693, 7.446], [3.068, 5.947, 16.348], [5.78, 10.374, 10.898], [6.876, 3.673, 9.367], [5.668, 2.308, 6.969], [5.403, 0.234, 12.458], [1.269, 2.277, 10.81], [7.638, 4.477, 6.485], [7.494, 4.704, 10.439], [6.947, 2.117, 9.908], [7.037, 1.801, 6.229], [3.736, 7.984, 9.264], [0.285, 6.13, 12.502], [10.427, 10.297, 9.992], [4.227, 7.091, 6.858], [0.634, 2.072, 7.037], [2.06, 8.692, 7.339], [2.23, -0.174, 15.087], [3.896, -0.174, 12.913], [3.687, 5.549, 10.315], [6.532, 9.847, 13.161], [0.081, 2.743, 11.707], [4.627, 4.662, 19.809], [10.15, 5.696, 7.469], [6.084, 6.397, 16.592], [1.544, 3.213, 7.775], [5.978, 0.838, 9.616], [6.539, 0.26, 5.852], [0.088, 8.867, 9.171], [5.784, 6.479, 8.834], [7.687, 3.846, 7.983], [4.573, 2.698, 8.094], [9.858, 8.938, 12.611], [4.678, 6.862, 10.012], [0.469, 8.68, 7.589], [9.09, 5.178, 6.344], [5.308, 7.399, 11.371], [5.279, 3.87, 9.009], [2.03, 6.982, 15.662], [10.352, 9.984, 6.813], [4.589, 6.455, 15.999], [2.092, 0.465, 16.614], [9.738, 0.863, 8.944], [1.795, 3.349, 15.745], [5.798, 6.813, 7.227], [8.633, 5.944, 10.302], [4.536, 1.378, 9.05], [9.944, 0.983, 7.343], [3.575, 8.362, 7.675], [7.047, 6.058, 15.239], [6.461, 5.6, 6.398], [4.148, 4.61, 12.724], [6.073, 9.755, 7.068], [3.01, 4.449, 15.619], [9.519, 5.755, 8.962], [6.605, 8.215, 6.916], [3.15, 3.108, 7.434], [6.627, 10.364, 8.484], [1.504, 2.949, 9.362], [10.481, 7.232, 7.072], [4.664, 0.893, 23.516], [9.81, 5.881, 17.794], [1.161, 7.614, 24.905], [1.159, 8.868, 23.322], [9.235, 8.026, 15.951], [6.41, 5.029, 23.805], [8.738, 2.518, 17.104], [1.164, 6.142, 23.518], [6.41, 3.655, 25.275], [8.158, 8.87, 23.322], [9.911, 5.031, 23.805], [4.663, 2.362, 24.907], [8.154, 1.88, 19.71], [1.059, 3.384, 21.19], [9.834, 0.699, 20.069], [9.927, 4.788, 21.691], [8.161, 6.145, 23.515], [8.628, 4.41, 19.565], [6.398, 0.583, 17.736], [1.164, 3.617, 23.325], [6.584, 7.918, 17.017], [6.427, 9.988, 21.627], [2.893, 5.997, 19.895], [1.157, 8.593, 21.216], [9.997, 3.727, 18.158], [2.913, 1.215, 25.333], [2.911, 3.656, 25.284], [4.901, 9.297, 15.455], [8.174, 3.296, 21.242], [9.906, 1.216, 25.332], [2.913, 6.466, 25.333], [6.551, 4.741, 21.543], [9.924, 2.156, 21.564], [6.27, 5.954, 19.891], [6.401, 7.426, 21.406], [6.41, 8.906, 25.28], [8.162, 0.898, 23.507], [4.661, 6.145, 23.514], [3.04, 10.015, 21.548], [9.909, -0.22, 23.806], [4.621, 3.284, 21.2], [6.41, 6.464, 25.332], [9.911, 6.466, 25.331], [4.667, 8.869, 23.32], [4.658, 3.617, 23.324], [2.911, -0.22, 23.805], [2.94, 7.491, 21.412], [8.211, 0.008, 15.577], [1.16, 0.893, 23.522], [4.692, 8.528, 21.193], [4.663, 7.614, 24.905], [9.839, 9.996, 21.716], [2.911, 8.907, 25.274], [8.161, 2.364, 24.901], [6.494, 0.751, 19.978], [6.41, 2.208, 21.479], [8.161, 3.622, 23.319], [6.416, 1.213, 25.33], [8.16, 7.614, 24.906], [9.91, 3.658, 25.276], [6.413, -0.223, 23.804], [2.791, 4.743, 21.619], [4.78, 1.884, 19.663], [9.959, 6.09, 20.021], [8.13, 8.567, 21.218], [4.662, 7.159, 19.585], [1.161, 2.366, 24.909], [4.832, 9.795, 19.547], [2.912, 5.028, 23.81], [9.906, 8.907, 25.278], [1.151, 7.209, 19.71], [0.995, 4.669, 19.598], [2.457, 2.074, 16.52], [0.445, 7.736, 12.328], [5.444, 1.862, 12.608], [10.168, 9.82, 15.684], [8.449, 7.321, 17.679], [3.028, 0.638, 19.712], [3.359, 8.882, 14.319], [10.268, 3.507, 13.424], [1.023, 10.03, 19.809], [7.206, 1.663, 16.259], [0.559, 4.072, 16.456], [9.88, 7.512, 21.482], [6.496, 5.505, 17.839], [6.945, 8.465, 11.461], [2.864, 5.779, 17.901], [5.613, 3.567, 14.707], [2.725, 3.032, 11.486], [0.58, 0.251, 17.04], [0.119, 6.234, 15.876], [0.461, 2.278, 19.257], [6.959, 4.656, 13.668], [8.231, 9.858, 19.658], [1.483, 2.914, 14.234], [2.757, 2.248, 21.18], [7.488, 8.658, 14.834], [8.376, 3.439, 14.186], [10.461, 5.554, 13.974], [8.136, 7.1, 19.614], [5.075, 9.492, 17.488], [3.9, 2.828, 13.638]]}, "run_times": ["melt and quench of 2 cells with the learned potential PET-MAD, 64 runs (174 atoms): 2,159 to 5,844 s each on 4 vCPUs (AMD EPYC, Intel Xeon).", "r²SCAN relaxation, 128 runs (174 atoms): 508 to 2,954 s each on 16 vCPUs (AMD EPYC, Intel Xeon).", "HSE06 single point, 4 runs (174 atoms): 959 to 1,443 s each on 16 vCPUs (AMD EPYC)."]}